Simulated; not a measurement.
{"formula": "Tl3NiMn2Cl9", "space_group": "P-3m1", "property": "orbital make-up of the electronic states", "method": {"name": "r²SCAN+U (U = 2.4 eV on Ni and 1.7 eV on Mn), with Löwdin's projections of the states", "program": "our DFT code", "known_error": "In our tests on eleven compounds of Cr to Ni, VASP's U, which acts on other orbitals than our DFT code's, gave the d states 1 to 9 points more of the valence edge, in one made the lowest empty state another band's, and moved the d states' centre up by up to 0.4 eV and the anion's p down by up to 0.6 in the five where those were compared, while another choice of orbitals often changes a share by 10 to 60% of itself."}, "notes": ["Our DFT code projects the states on free atoms' orbitals, made orthogonal by Löwdin's method, and our own script averages over energy, so counts and shares are approximate.", "A shell's centre is the mean energy of the middle 80% of its filled states, over all its element's atoms, and its marks are the means around their 10% and 90% points. Its count includes its share of the bonds, so a formally empty shell has one too.", "Energies are from the valence-band top, and states are counted down to −12 eV, or −17 for Tl 6s, Tl 6p and Cl 3p. A shell may have gaps between its marks, so its centre is a mean and needn't be a level. Weight in a distant band can pull a mark far out, and the centre too.", "The U lowers the filled states of the shell that it acts on and raises the empty ones, so these figures depend on its size.", "The shares of the highest filled and the lowest empty state are means over any states that are degenerate with them. Those within 0.3 eV can differ, since a flatter band nearby can outweigh that state.", "The rest of the states lies in shells that aren't named, such as most elements' outer s, or in no orbital, as between the atoms. Most metals' empty p shells aren't projected on, so their neighbours' counts and shares take in part of that weight.", "These states are calculated without spin–orbit coupling, which would split Tl 6p.", "The remaining notes are on the crystal's structure and ground state.", "In our tests on five chlorides and bromides, the gap in r²SCAN with a U was up to 1.5 eV too narrow.", "r²SCAN+U can choose the wrong magnetic order, or give one to a crystal that really has none."], "structure": {"cell": {"a": 7.014, "c": 8.596}, "sites": [["Tl", "1a", 0, 0, 0], ["Tl", "2d", "1/3", "2/3", 0.3371], ["Ni", "1b", 0, 0, 0.5], ["Mn", "2d", "1/3", "2/3", 0.8285], ["Cl", "3e", 0.5, 0, 0], ["Cl", "6i", 0.163, 0.837, 0.6619]], "relaxed_in": "r²SCAN+U (U = 2.4 eV on Ni and 1.7 eV on Mn)", "starting_structure": "a calculated one from the Alexandria database"}, "values": {"filled_shells": {"Tl 6s": {"electrons_per_atom": 2.0, "centre_eV": -2.79, "lower_mark_eV": -4.2, "upper_mark_eV": -0.5}, "Tl 6p": {"electrons_per_atom": 0.7, "centre_eV": null, "lower_mark_eV": null, "upper_mark_eV": -1.0}, "Ni 3d": {"electrons_per_atom": 8.3, "centre_eV": -3.12, "lower_mark_eV": -5.1, "upper_mark_eV": -1.1}, "Mn 3d": {"electrons_per_atom": 5.2, "centre_eV": -2.41, "lower_mark_eV": -3.9, "upper_mark_eV": -0.4}, "Cl 3p": {"electrons_per_atom": 5.6, "centre_eV": -1.74, "lower_mark_eV": -3.9, "upper_mark_eV": -0.5}}, "shares_within_0.3_eV_of_the_valence_band_top_percent": {"Cl 3p": 60, "Mn 3d": 33, "Ni 3d": 3, "Tl 6s": 1, "the rest": 3}, "shares_within_0.3_eV_of_the_conduction_band_bottom_percent": {"Ni 3d": 80, "Cl 3p": 10, "Mn 3d": 1, "the rest": 9}, "shares_of_the_highest_filled_state_percent": {"Cl 3p": 64, "Mn 3d": 33, "Tl 6p": 1, "the rest": 2}, "shares_of_the_lowest_empty_state_percent": {"Ni 3d": 81, "Cl 3p": 7, "Mn 3d": 1, "the rest": 11}}, "ground_state": {"method": "r²SCAN+U", "program": "our DFT code", "energy_above_hull_meV_per_atom": 20, "magnetic_order": "antiferromagnetic"}, "notes_on_the_results": {"notes": ["Part of Tl 6p lies far down, among the s bands, which pull its lower mark down to −14.3 eV, and can pull its centre too, which comes out at −4.63 eV, so neither is given as a value."]}, "run_times": {"this_property": ["Our DFT code, r²SCAN+U single point with density of states (30 atoms, 48 k-points, 324-point k-mesh for the density of states, spin-polarised): 2.4 min on 16 vCPUs (Intel Xeon)."]}}